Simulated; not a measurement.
{"formula": "C4H12Cl9NW3", "space_group": "P-3m1", "property": "magnetic ground state among collinear orders", "method": {"name": "r²SCAN+rVV10", "program": "dft", "known_error": "On insulators without a U in our tests, it told rightly whether a magnet has a net moment or is an antiferromagnet in 124 of 135, missed measured ordered moments by 0.4 μB on average, and gave an order to 9 of 22 that really have none. Its competing phases and elements may have used any of our builds. Put on one zero, their energies agreed within 0.13 meV per atom in nine of ten, but about one magnetic run in fifty ended in another state."}, "notes": ["The moments are spins alone, and a site's is that within a sphere whose radius is about 0.4 of its atom's shortest bond.", "A label such as Cl2 counts that element's sites, in the structure's order.", "The values with spin–orbit coupling rest on a further run, with no atom moved and the spins started along c. All the others leave it out.", "Without a U, the gap in r²SCAN+rVV10 of a compound with moments on an open d shell can be several times too narrow.", "The magnetic orders were compared without spin–orbit coupling, which is strong on W, and can change which is lowest."], "caution": "Some of these results are doubtful; see the notes after them.", "structure": {"cell": {"a": 10.676, "c": 8.427}, "sites": [["N", "2d", "1/3", "2/3", 0.286], ["H", "6i", 0.2776, 0.7224, 0.0672], ["H", "6i", 0.4087, 0.5913, 0.4743], ["H", "12j", 0.1267, 0.4798, 0.3013], ["W", "6i", 0.0916, 0.9084, 0.863], ["C", "2d", "1/3", "2/3", 0.1085], ["C", "6i", 0.4096, 0.5904, 0.3452], ["Cl", "6g", 0.3194, 0, 0], ["Cl", "6i", 0.1041, 0.8959, 0.321], ["Cl", "6i", 0.1992, 0.8008, 0.6958]], "relaxed_in": "r²SCAN+rVV10", "starting_structure": "a calculated one from the Materials Project"}, "values": {"magnetic_order": "antiferromagnetic", "kind_of_order_is_decided_in_this_method": true, "net_moment_μB_per_formula_unit": 0.0, "site_moments_μB": {"W": [0.62, -0.62], "Cl2": [0.04, -0.04]}, "with_spin_orbit": {"sizes_of_spin_moments_μB": {"W": 0.6}}, "without_it_on_the_same_k_points": {"sizes_of_spin_moments_μB": {"W": 0.62}}, "list_of_orders_from_another_structure_or_filling": [{"order": "the ground state's order (spins opposed in all of the W–W pairs at 2.76 Å, all at 6.44 Å and none at 7.74 Å)", "energy_meV_per_magnetic_atom": -51}, {"order": "spins opposed in all of the W–W pairs at 2.76 Å, none at 6.44 Å and none at 7.74 Å", "energy_meV_per_magnetic_atom": -51}, {"order": "spins opposed in all of the W–W pairs at 2.76 Å, none at 6.44 Å and 2/3 at 7.74 Å", "energy_meV_per_magnetic_atom": -51}, {"order": "spins opposed in 2/3 of the W–W pairs at 2.76 Å, 2/3 at 6.44 Å and 1/3 at 7.74 Å", "energy_meV_per_magnetic_atom": -28}, {"order": "parallel spins (0.4 μB on W)", "energy_meV_per_magnetic_atom": 0}]}, "ground_state": {"method": "r²SCAN+rVV10", "program": "dft", "energy_above_hull_meV_per_atom": 74}, "notes_on_the_results": {"notes": ["By their coarse meshes of k-points, the list's energies can be several meV off.", "The runs in the list of orders had another structure, spin state or filling of the orbitals than the ground state, so their energies don't measure the coupling of its spins.", "Some of its opposed spins lie within one molecule or ion, so they may only be paired there, with no long-range order.", "Spins are opposed in all of the W–W pairs at 2.86 Å and in none at 2.93 Å. The spins form alternating (001) layers, 2.3 to 6.1 Å apart.", "This is the lowest state found from 16 collinear starts. The list's distances and energies, per W, are from rougher runs with fewer k-points, on the structure to which parallel spins first relaxed. With the two compared states relaxed and with the full k-points, this state lies 68 meV per W below parallel spins. The list leaves out further states, from −25 up. In the list, the state at 0 is a metal.", "Parallel spins gain 25 meV per W when they are relaxed from the opposed order's symmetrised structure, with the net moment held at 6 μB in the primitive cell, instead of the 4.0 that they had reached freely. That shifts atoms by up to 0.09 Å, and the gain includes any tilts or other moves that come with it. The comparison of the orders is with that state."]}}